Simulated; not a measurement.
{"formula": "MgPdTeO6", "space_group": "P-31c", "property": "electronic permittivity and Born charges", "method": {"name": "HSE06 perturbation theory, with the ions held, on the structure from r²SCAN", "program": "dft", "known_error": "In our tests of HSE06 on 19 crystals without moments, the electronic permittivity was typically 2% from the measured one, and at worst 35% too low."}, "notes": ["The indices and the reflectance, at normal incidence, hold well below the gap and above the vibrations, and the polarisability is by Clausius and Mossotti's relation. A single permittivity is a mean over directions, and the single index and the reflectance follow from the mean electronic permittivity. The principal indices are listed lowest first, and the birefringence is their spread.", "Tensors have x along a and y in the plane of a and b, and a Born tensor is that of the atom at its site's listed position, with a row for each direction of the field.", "The structure's stability wasn't tested in HSE06.", "The values leave out spin–orbit coupling.", "The remaining notes are on the crystal's structure and ground state.", "In our tests on compounds of Rh, Ir, Pd, Pt or Au with oxygen or a halogen, the gap in r²SCAN was typically 30 to 50% narrower than HSE06's, which may itself be too wide."], "structure": {"cell": {"a": 5.081, "c": 9.034}, "sites": [["Mg", "2b", 0, 0, 0], ["Pd", "2c", "1/3", "2/3", 0.25], ["Te", "2d", "2/3", "1/3", 0.25], ["O", "12i", 0.0089, 0.3551, 0.6326]], "relaxed_in": "r²SCAN", "starting_structure": "a calculated one from the Alexandria database"}, "values": {"electronic_permittivity": 4.65, "refractive_index": 2.16, "principal_refractive_indices": [1.832, 2.301, 2.301], "birefringence": 0.47, "reflectance_below_the_gap": 0.134, "electronic_polarisability_Å3_per_formula_unit": 13.2, "electronic_permittivity_tensor": [[5.3, 0, 0], [0, 5.3, 0], [0, 0, 3.35]], "born_charges_e": [{"site": "Mg", "mean": 2.61, "tensor": [[2.43, 0.33, 0], [-0.33, 2.43, 0], [0, 0, 2.97]]}, {"site": "Pd", "mean": 2.91, "tensor": [[3.61, 0, 0], [0, 3.61, 0], [0, 0, 1.5]]}, {"site": "Te", "mean": 5.0, "tensor": [[6.22, 0, 0], [0, 6.22, 0], [0, 0, 2.55]]}, {"site": "O", "mean": -1.75, "tensor": [[-2.63, -0.61, 0.32], [-0.11, -1.46, -0.29], [0.35, -0.34, -1.17]]}]}, "ground_state": {"method": "r²SCAN", "program": "dft", "energy_above_hull_meV_per_atom": 0, "magnetic_order": "none"}, "run_times": {"this_property": ["HSE06 single point (18 atoms, 32 k-points): 18 s on 16 vCPUs (AMD EPYC).", "HSE06 DFPT permittivity and Born charges with their ground state (18 atoms, 32 k-points, further k-points of its own for the field's response): 59 s on 16 vCPUs (AMD EPYC).", "Together these used 21 vCPU-minutes."]}}